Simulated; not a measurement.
{"material": "I4/mcm Ir₃Si(001) on P6₃/m Nb₃Te₄(10-10)", "family": "joints between two conductors", "design": {"substrate": "Nb3Te4", "film": "Ir3Si", "fit": 1}, "method": "One abrupt interface between two stoichiometric slabs in vacuum, at 0 K, with the film strained to the substrate. Indices are on the axes of each space group's standard setting. Each crystal was relaxed beforehand in r²SCAN+rVV10 in VASP. The learned potential PET-MAD ranked its faces and endings, and with D3 chose the arrangement, and but for magnetic metals and some other magnets set the film's thinning and inner displacements and each slab's far face, which DFT holds as they are. r²SCAN+rVV10 in our DFT code (PAW, 480 eV, dipole correction) relaxed up to 6 Å on each side of the interface, and the same atoms of each slab alone, for up to three pairs of endings. The values are those of the pair with the highest work of separation less the cost of its two cuts, which is the potential's less what the bare slabs gain in DFT.", "check_against_measurements": {"summary": "The works were compared with published values for 30 pairs. The 6 pairs of solid elements, whose values rest on estimated surface energies, were 0.27 J/m² off (root mean square), but the 24 of a metal on a carbide, nitride or boride, mostly measured as liquid drops and then raised by 28% (the median by which the solid metals' calculated surface energies exceed their liquids' measured surface tensions), were 1.3 J/m² too high on average, and their differences hardly beat predicting none (1.15 against 1.26 J/m²). The work functions of 41 faces, nearly all of elements, were 0.31 eV off, and 0.11 eV too low on average. Works between other compounds, and the distance, are unchecked. About a fifth of the library was added after this comparison: most of its magnets, ordered alloys and semimetals, every crystal of over 24 atoms, and those with Pr, Nd or a noble gas.", "properties": {"work of separation": {"bar": "missed, with an error in a change of 1.18 J/m², against a bar of 0.45 and 1.44 for predicting no change", "least_change_taken_as_resolved": "1.45 J/m²"}, "contact potential": {"bar": "missed, with an error in a change of 0.41 eV, against a bar of 0.30 and 0.82 for predicting no change", "least_change_taken_as_resolved": "0.45 eV"}}}, "warnings": ["Nothing tests how far the two crystals would react in time, or whether this interface could be grown. Other faces, endings or oxygen contents can give very different values."], "substrate": {"formula": "Nb3Te4", "space_group": "P6_3/m", "lattice_lengths_A": [10.752, 10.752, 3.648], "face": "(10-10)", "cells_in_the_ending": 1, "outer_planes_before_relaxing": "Nb, Te at 0.3 Å, Te at 1.5 Å, Nb at 1.9 Å", "on_the_relaxed_bare_face": "each element's outermost atom lies at a depth of 0.0 Å for Nb and 0.0 Å for Te", "bare_work_function_eV": 3.67}, "film": {"formula": "Ir3Si", "space_group": "I4/mcm", "lattice_lengths_A": [5.228, 5.228, 7.962], "face": "(001)", "cells_in_the_ending": 1, "outer_planes_before_relaxing": "Ir₄, Ir₂Si₂ at 2.0 Å", "on_the_relaxed_bare_face": "each element's outermost atom lies at a depth of 0.0 Å for Ir and 2.0 Å for Si", "note": "The lattice lengths are the unstrained crystal's, and the bare levels the strained film's.", "bare_work_function_eV": 5.42}, "fit": "3 cells of Ir₃Si(001) on 2 of Nb₃Te₄(10-10), with [110] along [0001], in 78.5 Å² and 128 atoms; the film is strained by −1.3% and −3.0% in the plane and +1.7% along its normal", "values": {"work_of_separation_J_per_m2": 2.39, "shortest_distance_across_A": 2.58, "contact_potential_eV": 1.75}, "standard_errors": {}, "definitions": {"work_of_separation_J_per_m2": "The energy to part the interface into two relaxed slabs, with the film still strained.", "shortest_distance_across_A": "The shortest distance between an atom of the substrate and one of the film.", "contact_potential_eV": "The film's work function less the substrate's, on the bare faces that join."}, "search": ["the learned potential PET-MAD, with D3's dispersion, relaxed 32 placings of 4 pairs of endings, and has a work of separation of 2.37 J/m² for this one", "Nb₃Te₄ ends, before relaxing and in one cell of its face, in Nb, Te at 0.3 Å, Te at 1.5 Å, Nb at 1.9 Å", "Ir₃Si ends, before relaxing and in one cell of its face, in Ir₄, Ir₂Si₂ at 2.0 Å"], "other_endings": ["in the same DFT with Nb₃Te₄ ending in Te, Te₂ at 0.6 Å, Nb at 1.1 Å, Nb₂ at 2.1 Å, which ranks 0.21 J/m² behind: contact potential +0.68 eV and work of separation 2.18 J/m², with a bare work function of 4.73 eV for Nb₃Te₄ and Ir–Te nearest across (its joined cell's furthest atom, of Nb, moved 0.68 Å)", "in the same DFT with Ir₃Si ending in Ir₂Si₂, Ir₄ at 2.0 Å, which ranks 0.43 J/m² behind: contact potential +1.32 eV and work of separation 1.95 J/m², with a bare work function of 5.00 eV for Ir₃Si and Ir–Nb nearest across (its joined cell's furthest atom, of Ir, moved 0.34 Å)"], "bonding": "shortest distance across 2.58 Å (Ir–Nb, the film's atom first); contacts within 1.17 times their covalent radii and 0.7 Å of both atoms' shortest: Ir–Nb 10.2 per nm² at 2.58–2.75 Å, Ir–Te 10.2 per nm² at 2.67–3.18 Å", "structure": {"cell_A": [[-7.296, 0.0, 0.0], [-3.648, -10.752, 0.0], [0.0, 0.0, 43.2]], "symbols": "Te Te Te Nb Nb Nb Nb Te Te Te Nb Te Te Nb Te Te Te Nb Nb Nb Nb Te Te Te Nb Te Te Nb Te Te Te Nb Nb Nb Nb Te Te Te Nb Te Te Nb Te Te Te Nb Nb Nb Nb Te Te Te Nb Te Te Nb Ir Ir Si Si Ir Ir Ir Ir Ir Ir Si Si Ir Ir Ir Ir Ir Ir Si Si Ir Ir Ir Ir Ir Ir Si Si Ir Ir Ir Ir Ir Ir Si Si Ir Ir Ir Ir Ir Ir Si Si Ir Ir Ir Ir Ir Ir Si Si Ir Ir Ir Ir Ir Ir Si Si Ir Ir Ir Ir Ir Ir Si Si Ir Ir Ir Ir", "substrate_atoms": 56, "positions_from_the_learned_potential_A": [[-4.56, -8.76, 7.05], [-6.38, -5.46, 7.36], [-6.38, -1.45, 7.55], [-4.56, -3.44, 8.28], [-6.38, -9.39, 9.01], [-4.56, -6.93, 9.13], [-6.39, -2.32, 10.24], [-4.56, -4.38, 10.84], [-4.56, -0.11, 10.68], [-6.38, -7.6, 11.13], [-6.38, -10.09, 12.83], [-6.38, -2.1, 13.17], [-4.56, -8.65, 14.37], [-4.56, -0.67, 14.71], [-4.56, -3.22, 16.31], [-6.38, -10.75, 16.87], [-6.38, -6.49, 16.91], [-4.56, -8.55, 17.38], [-6.38, -3.84, 18.32], [-4.56, -1.54, 18.53], [-6.38, -7.57, 19.49], [-4.56, -9.63, 19.95], [-4.53, -5.39, 19.93], [-6.38, -2.14, 20.53], [-6.39, -4.78, 21.93], [-6.38, -7.57, 22.4], [-4.61, -3.23, 23.53], [-4.67, -6.07, 24.02], [-8.21, -8.76, 7.05], [-2.74, -5.46, 7.36], [-2.74, -1.45, 7.55], [-8.21, -3.44, 8.28], [-10.03, -9.39, 9.01], [-8.21, -6.93, 9.13], [-2.74, -2.32, 10.24], [-8.21, -4.38, 10.84], [-0.91, -0.11, 10.68], [-2.74, -7.6, 11.13], [-10.03, -10.09, 12.83], [-2.74, -2.1, 13.17], [-8.21, -8.65, 14.37], [-0.91, -0.67, 14.71], [-8.21, -3.22, 16.31], [-10.03, -10.75, 16.87], [-2.74, -6.49, 16.91], [-8.21, -8.55, 17.38], [-2.74, -3.84, 18.32], [-0.91, -1.54, 18.53], [-2.74, -7.59, 19.51], [-8.2, -9.63, 19.95], [-8.24, -5.39, 19.93], [-2.74, -2.15, 20.55], [-2.73, -4.79, 22.08], [-2.73, -7.55, 22.55], [-8.16, -3.23, 23.54], [-8.1, -6.07, 24.01], [-4.55, -9.62, 36.09], [-8.2, -9.62, 36.09], [-6.37, -0.67, 36.15], [-2.73, -7.84, 36.14], [-1.36, -0.67, 34.08], [-4.09, -7.83, 34.08], [-6.38, -9.18, 34.07], [-10.02, -10.08, 34.07], [-8.2, -9.62, 32.08], [-4.55, -9.63, 32.08], [-2.73, -7.83, 32.08], [-6.37, -0.67, 32.05], [-5.0, -7.84, 30.06], [-0.44, -0.66, 30.08], [-10.02, -9.17, 30.06], [-6.38, -10.08, 30.05], [-4.52, -9.63, 28.07], [-8.23, -9.63, 28.07], [-6.38, -0.68, 28.07], [-2.73, -7.83, 28.01], [-1.4, -0.62, 26.09], [-4.05, -7.84, 25.95], [-6.38, -9.12, 26.18], [-10.02, -10.08, 26.09], [-4.55, -2.46, 36.09], [-0.9, -2.46, 36.09], [-2.72, -4.25, 36.15], [-2.73, -0.67, 36.14], [-5.01, -4.25, 34.08], [-4.09, -0.67, 34.08], [-6.38, -2.01, 34.07], [-2.73, -2.91, 34.07], [-0.9, -2.46, 32.08], [-4.55, -2.46, 32.08], [-2.73, -0.67, 32.08], [-2.73, -4.25, 32.05], [-5.01, -0.67, 30.07], [-4.1, -4.25, 30.04], [-2.73, -2.01, 30.06], [-6.38, -2.91, 30.05], [-4.57, -2.44, 28.06], [-0.88, -2.43, 28.06], [-2.73, -4.3, 28.04], [-2.73, -0.68, 28.06], [-5.02, -4.24, 25.98], [-4.06, -0.62, 26.1], [-6.38, -1.93, 26.05], [-2.73, -2.9, 26.15], [-8.2, -6.04, 36.09], [-4.55, -6.04, 36.09], [-6.37, -7.83, 36.15], [-6.38, -4.25, 36.14], [-8.66, -7.83, 34.08], [-7.74, -4.25, 34.08], [-2.73, -5.59, 34.07], [-6.38, -6.49, 34.07], [-4.55, -6.04, 32.08], [-8.2, -6.04, 32.08], [-6.37, -4.25, 32.08], [-6.37, -7.84, 32.05], [-8.66, -4.25, 30.03], [-7.75, -7.84, 30.06], [-6.38, -5.59, 30.04], [-2.73, -6.5, 30.05], [-8.21, -6.05, 28.01], [-4.54, -6.05, 28.01], [-6.38, -7.78, 28.1], [-6.38, -4.26, 28.0], [-8.7, -7.84, 25.96], [-7.73, -4.24, 25.98], [-2.73, -5.52, 25.89], [-6.38, -6.55, 25.93]], "relaxed_positions_A": [[-4.56, -8.76, 7.05], [-6.38, -5.46, 7.36], [-6.38, -1.45, 7.55], [-4.56, -3.44, 8.28], [-6.38, -9.39, 9.01], [-4.56, -6.93, 9.13], [-6.39, -2.32, 10.24], [-4.56, -4.38, 10.84], [-4.56, -0.11, 10.68], [-6.38, -7.6, 11.13], [-6.38, -10.09, 12.83], [-6.38, -2.1, 13.17], [-4.56, -8.65, 14.37], [-4.56, -0.67, 14.71], [-4.56, -3.22, 16.31], [-6.38, -10.75, 16.87], [-6.38, -6.49, 16.91], [-4.56, -8.55, 17.38], [-6.38, -3.84, 18.32], [-4.56, -1.54, 18.53], [-6.38, -7.59, 19.45], [-4.56, -9.65, 19.93], [-4.51, -5.37, 20.01], [-6.38, -2.13, 20.54], [-6.39, -4.66, 22.02], [-6.39, -7.58, 22.28], [-4.59, -2.94, 23.73], [-4.75, -6.09, 23.91], [-8.21, -8.76, 7.05], [-2.74, -5.46, 7.36], [-2.74, -1.45, 7.55], [-8.21, -3.44, 8.28], [-10.03, -9.39, 9.01], [-8.21, -6.93, 9.13], [-2.74, -2.32, 10.24], [-8.21, -4.38, 10.84], [-0.91, -0.11, 10.68], [-2.74, -7.6, 11.13], [-10.03, -10.09, 12.83], [-2.74, -2.1, 13.17], [-8.21, -8.65, 14.37], [-0.91, -0.67, 14.71], [-8.21, -3.22, 16.31], [-10.03, -10.75, 16.87], [-2.74, -6.49, 16.91], [-8.21, -8.55, 17.38], [-2.74, -3.84, 18.32], [-0.91, -1.54, 18.53], [-2.74, -7.62, 19.48], [-8.21, -9.65, 19.93], [-8.26, -5.37, 20.01], [-2.73, -2.17, 20.56], [-2.73, -4.65, 22.29], [-2.74, -7.52, 22.51], [-8.17, -2.95, 23.72], [-8.02, -6.08, 23.9], [-4.57, -9.72, 35.95], [-8.22, -9.72, 35.95], [-6.39, -0.76, 36.02], [-2.75, -7.93, 36.01], [-1.38, -0.76, 33.95], [-4.11, -7.92, 33.94], [-6.39, -9.27, 33.94], [-10.04, -10.17, 33.93], [-8.22, -9.71, 31.94], [-4.57, -9.72, 31.94], [-2.74, -7.93, 31.94], [-6.39, -0.76, 31.91], [-5.03, -7.93, 29.91], [-0.45, -0.75, 29.93], [-10.04, -9.25, 29.92], [-6.39, -10.19, 29.87], [-4.52, -9.74, 27.88], [-8.26, -9.74, 27.89], [-6.39, -0.75, 27.91], [-2.75, -7.93, 27.88], [-1.41, -0.71, 25.91], [-4.07, -7.92, 25.81], [-6.39, -9.21, 25.99], [-10.04, -10.16, 25.9], [-4.57, -2.55, 35.95], [-0.92, -2.55, 35.95], [-2.74, -4.34, 36.02], [-2.75, -0.76, 36.01], [-5.03, -4.34, 33.95], [-4.11, -0.76, 33.94], [-6.39, -2.1, 33.94], [-2.75, -3.0, 33.93], [-0.92, -2.55, 31.94], [-4.57, -2.55, 31.94], [-2.74, -0.76, 31.94], [-2.74, -4.34, 31.91], [-5.04, -0.75, 29.93], [-4.09, -4.34, 29.88], [-2.75, -2.09, 29.9], [-6.39, -3.01, 29.92], [-4.59, -2.49, 27.88], [-0.91, -2.49, 27.89], [-2.74, -4.41, 27.85], [-2.75, -0.77, 27.87], [-5.04, -4.35, 25.96], [-4.08, -0.71, 25.9], [-6.4, -2.04, 25.88], [-2.74, -3.02, 25.94], [-8.22, -6.13, 35.95], [-4.57, -6.13, 35.95], [-6.39, -7.93, 36.02], [-6.4, -4.34, 36.01], [-8.67, -7.92, 33.95], [-7.76, -4.34, 33.94], [-2.75, -5.68, 33.94], [-6.39, -6.58, 33.93], [-4.57, -6.13, 31.94], [-8.22, -6.13, 31.94], [-6.39, -4.34, 31.94], [-6.39, -7.93, 31.91], [-8.7, -4.33, 29.88], [-7.75, -7.94, 29.91], [-6.39, -5.68, 29.91], [-2.74, -6.59, 29.93], [-8.26, -6.16, 27.88], [-4.52, -6.16, 27.87], [-6.39, -7.93, 27.94], [-6.39, -4.36, 27.93], [-8.72, -7.91, 25.83], [-7.76, -4.35, 25.96], [-2.75, -5.63, 25.61], [-6.39, -6.61, 25.84]], "largest_force_eV_per_A": 0.052}, "run_times": ["structure search with the learned potential PET-MAD and D3 (128 atoms): 349 s on 16 vCPUs (AMD EPYC).", "r²SCAN+rVV10 relaxation of a slab in our DFT code, 7 runs (56 to 128 atoms): 35 to 601 s each on 16 vCPUs (AMD EPYC, Intel Xeon).", "r²SCAN+rVV10 single point of a slab in our DFT code, 3 runs (128 atoms): 214 to 313 s each on 60 vCPUs (Intel Xeon).", "r²SCAN+rVV10 single point of a slab in our DFT code, 4 runs (56 to 72 atoms): 85 to 107 s each on 16 vCPUs (AMD EPYC, Intel Xeon)."]}